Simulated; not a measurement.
{"formula": "CrPd14Ge", "space_group": "P4/mmm", "property": "orbital make-up of the electronic states", "method": {"name": "r²SCAN, with Löwdin's projections of the states", "program": "our DFT code", "known_error": "In our tests on 61 crystals, our DFT code and VASP agreed within 0.05 eV on a centre and 1 point on a share nine times in ten, but another choice of orbitals often changes a share by 10 to 60% of itself, and typically moves a centre by 0.1 eV, or by 0.3 for an early metal's d and 0.7 for a metal's p."}, "notes": ["Our DFT code projects the states on free atoms' orbitals, made orthogonal by Löwdin's method, and our own script averages over energy, so counts and shares are approximate.", "A shell's centre is the mean energy of the middle 80% of its filled states, over all its element's atoms, and its marks are the means around their 10% and 90% points. Its count includes its share of the bonds, so a formally empty shell has one too.", "Energies are from the Fermi level, and states are counted down to −12 eV, or −17 for Cr 3d, Ge 4s and Ge 4p. A shell may have gaps between its marks, so its centre is a mean and needn't be a level. Weight in a distant band can pull a mark far out, and the centre too.", "Densities of states are of both spins, and are converged to about 5%, except beside narrow peaks and in dips. Those at the Fermi level are averaged over about 0.1 eV, so beside a steep edge they take in its tail.", "The rest of the states lies in shells that aren't named, such as most elements' outer s, or in no orbital, as between the atoms. Most metals' empty p shells aren't projected on, so their neighbours' counts and shares take in part of that weight.", "The remaining notes are on the crystal's structure and ground state.", "r²SCAN puts the magnetic metals Cr, Fe and Co too low in energy beside many of their compounds, so one that has been made can seem unstable, most of all where that element is among its competing phases.", "r²SCAN can give a metal moments that are too large, or that the real one lacks, and can choose the wrong order."], "values": {"filled_shells": {"Cr 3d": {"electrons_per_atom": 4.8, "centre_eV": -1.85, "lower_mark_eV": -4.4, "upper_mark_eV": -0.3}, "Pd 4d": {"electrons_per_atom": 9.3, "centre_eV": -2.63, "lower_mark_eV": -4.7, "upper_mark_eV": -0.6}, "Ge 4s": {"electrons_per_atom": 1.4, "centre_eV": -9.1, "lower_mark_eV": -10.2, "upper_mark_eV": -2.0}, "Ge 4p": {"electrons_per_atom": 2.6, "centre_eV": -4.42, "lower_mark_eV": -5.9, "upper_mark_eV": -1.4}}, "states_at_the_fermi_level_per_eV_per_atom": 1.25, "mean_states_per_eV_per_atom_in_ranges_from_the_fermi_level": {"−1.5 to 0 eV": 1.62, "−0.3 to 0 eV": 1.58, "0 to 0.3 eV": 0.9, "0 to 1.5 eV": 0.43}, "shares_at_the_fermi_level_percent": {"Pd 4d": 83, "Cr 3d": 9, "Ge 4p": 1, "Ge 4s": 1, "the rest": 6}, "states_at_the_fermi_level_per_eV_per_atom_of_its_element": {"Cr 3d": 1.81, "Pd 4d": 1.19, "Ge 4s": 0.12, "Ge 4p": 0.29}}, "structure": {"cell": {"a": 5.545, "c": 7.709}, "sites": [["Cr", "1a", 0, 0, 0], ["Pd", "1b", 0, 0, 0.5], ["Pd", "1d", 0.5, 0.5, 0.5], ["Pd", "2e", 0, 0.5, 0.5], ["Pd", "2f", 0, 0.5, 0], ["Pd", "8r", 0.2507, 0.2507, 0.2435], ["Ge", "1c", 0.5, 0.5, 0]], "relaxed_in": "r²SCAN", "starting_structure": "a calculated one from the Alexandria database"}, "ground_state": {"method": "r²SCAN", "program": "our DFT code", "energy_above_hull_meV_per_atom": 34, "magnetic_order": "ferromagnetic"}, "notes_on_the_results": {"notes": ["Within 1.5 eV of the Fermi level the density of states, per eV and atom and averaged over about 0.1 eV, is highest (2.02) at the lower end of that range. Within 1.5 eV of the Fermi level it is lowest (0.24) at the upper end of that range."]}, "run_times": {"this_property": ["Our DFT code, r²SCAN single point with density of states, 2 runs (16 atoms, 1,296-point k-mesh for the density of states, spin-polarised): 75 s (700 k-points) and 1.8 min (245 k-points) on 16 vCPUs."]}}